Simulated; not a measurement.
{"formula": "Ti4CN3", "space_group": "P2/c", "property": "Bader charges", "method": {"name": "r²SCAN, with Bader's analysis of the density", "program": "our DFT code", "known_error": "In our tests on over 100 crystals, our DFT code's and VASP's mean charges of an element differed by 0.01 e in the median, and by about 0.3 e at most, in perchlorates, where our DFT code's match a calculation with all the electrons."}, "notes": ["A Bader charge is not an oxidation state: in a salt it's usually smaller, and in an alloy it also counts how the atoms share the space.", "Our own script averages the atoms' charges, and gives any maximum of the density on a bond between two like atoms of a non-metal or metalloid to those atoms.", "Electrons between the atoms, as in an electride, count as an atom's unless the density has a maximum there."], "values": {"mean_charges_e": {"Ti": 1.84, "C": -1.96, "N": -1.79}, "mean_basin_volumes_Å3": {"Ti": 7.7, "C": 12.0, "N": 11.5}}, "structure": {"cell": {"a": 5.219, "b": 6.016, "c": 5.211, "beta": 109.49}, "sites": [["Ti", "4g", 0.244, 0.1228, 0.0018], ["Ti", "4g", 0.2511, 0.3716, 0.4928], ["C", "2e", 0, 0.1259, 0.25], ["N", "2e", 0, 0.623, 0.25], ["N", "2f", 0.5, 0.3764, 0.25], ["N", "2f", 0.5, 0.8731, 0.25]], "relaxed_in": "r²SCAN", "starting_structure": "a calculated one from the Alexandria database"}, "ground_state": {"method": "r²SCAN", "program": "our DFT code", "energy_above_hull_meV_per_atom": 0, "magnetic_order": "none"}, "run_times": {"this_property": ["Our DFT code, r²SCAN single point with Bader charges (16 atoms, 512 k-points): 15 s on 16 vCPUs (AMD EPYC)."]}}